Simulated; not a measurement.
{"material": "ZnO with In on 8.33% of the cation sites and compensating vacancies on 4.17% of the cation sites, stress-free", "wanted": "its permittivity, stiffness and piezoelectric constants", "series": ["ZnO with 4 X on cation sites and 2 cation vacancies, in a cell of 48 formula units, stress-free: the element X changes", "ZnO with 2n In on cation sites and n cation vacancies, in a cell of 48 formula units, stress-free: the number n changes"], "method": "Plane-wave PAW DFT in our DFT code, at 0 K, in a neutral periodic cell of 48 formula units, Zn42In4O48, with a smooth cutoff centred at 570 eV (510 in HSE06). Structures were searched with the learned potential PET-MAD, and relaxed on the forces of r²SCAN+rVV10. The cations are in one fixed quasi-random arrangement. Vacancies and guest anions are on the lowest sites that a search of the stress-free phase found. The cell's a and c are relaxed, and it keeps its hexagonal shape. Values in r²SCAN, PBEsol, LDA and HSE06 are each relaxed again in that functional, on its own lattice. Gaps are between the last filled and the first empty level on four k-points that include Γ, after a search for lower electronic states. Optical permittivities and Born charges are by perturbation theory, on k-points that our DFT code refines. The ions' harmonic response, the stiffness and the Berry phases are by finite differences on a shifted 2×2×2 k-mesh, and in HSE06 on those four points.", "definitions": "Permittivities are relative and at fixed strain, stiffnesses are at fixed field, and piezoelectric constants are the proper ones. All are those of one domain, with no part from moving walls, hopping defects or a change of phase. Axis 3 is c, from a cation to the anion that it bonds along c, and the tensors are averaged about it. d33f = e33/C33 and e31f = e31 − e33·C13/C33 are a clamped film's, kt² = e33²/(e33² + ε₀·ε33·C33), and the sound speed is the longitudinal one at open circuit. The effective polar frequency is that at which one vibration with all the Born charges' strength would give the ions' part of the permittivity. The shifts are means along axis 3, for a field or a strain along it, and linearity is tested only there. Coordinations are Hoppe's effective ones.", "known_errors": ["Mean errors of r²SCAN+rVV10 against measurements at room temperature, with marks that were set beforehand: undoped wurtzites' stiffness, 5% on 15 values (mark 10%); undoped wurtzites' piezoelectric constants, 17% on 6 values (mark 20%); undoped wurtzites' static permittivity, 8% on 5 values (mark 15%); d33 in wurtzite alloys other than AlScN, 57% on 4 values (mark 30%), which misses; their gain in d33, 37% on 6 changes with doping (mark 50%); wurtzites' optical permittivity, 12% on 11 values (mark 10%) and 37% on 5 changes with doping (mark 50%), which misses.", "For ZnO and its alloys alone, the sizes were off by these amounts: static permittivity +12 to +18% (2 values); constants e +9 to +43% (3 values); constants d +71 to +122% (2 values); stiffness −19 to +14% (5 values); optical permittivity +13 to +20% (7 values).", "Most alloys' measured values are films' or resonators', and laboratories differ by up to about half, so that error may not all be the method's. Strained films, GaN's piezoelectric constants and hosts other than AlN, GaN and ZnO weren't checked against measurements.", "Against denser k-meshes, in three alloys, the semilocal permittivities, stiffnesses and e33 moved by 0.2% at most, and the shears' e by under 2%.", "In 8 polar cells VASP, along our DFT code's patterns of shifts, differed on average by 12.6% in the ions' part of ε33, 1.2% in e33 and 0.3% in C33.", "In 12 nitride alloys, the standard deviation between two or three quasi-random arrangements was 0 to 8% in e33, 1 to 12% in d33f and 0 to 5% in ε33."], "doubts": ["Some of these results are doubtful; see the notes after them."], "phases": {"wurtzite": {"static_permittivity_33": {"r²SCAN+rVV10": 11.92, "r²SCAN": 12.65, "PBEsol": 14.27, "LDA": 12.97, "HSE06": 11.45}, "static_permittivity_11": {"r²SCAN+rVV10": 8.91, "r²SCAN": 8.99, "PBEsol": 10.3, "LDA": 9.72, "HSE06": 8.25}, "optical_permittivity_33": {"r²SCAN+rVV10": 4.48, "r²SCAN": 4.43, "PBEsol": 5.38, "LDA": 5.2, "HSE06": 3.78}, "optical_permittivity_11": {"r²SCAN+rVV10": 4.45, "r²SCAN": 4.38, "PBEsol": 5.41, "LDA": 5.22, "HSE06": 3.72}, "e33_C_per_m2": {"r²SCAN+rVV10": 1.91, "r²SCAN": 2.15, "PBEsol": 2.23, "LDA": 2.1, "HSE06": 1.96}, "e31_C_per_m2": {"r²SCAN+rVV10": -0.56, "r²SCAN": -0.49, "PBEsol": -0.52, "LDA": -0.55, "HSE06": -0.46}, "e15_C_per_m2": {"r²SCAN+rVV10": -0.46, "r²SCAN": -0.43, "PBEsol": -0.43, "LDA": -0.47, "HSE06": -0.38}, "d33_pm_per_V": {"r²SCAN+rVV10": 23.8, "r²SCAN": 27.9, "PBEsol": 31.2, "LDA": 25.1, "HSE06": 23.8}, "d31_pm_per_V": {"r²SCAN+rVV10": -9.7, "r²SCAN": -10.4, "PBEsol": -11.6, "LDA": -9.9, "HSE06": -8.7}, "d15_pm_per_V": {"r²SCAN+rVV10": -13.1, "r²SCAN": -11.9, "PBEsol": -12.6, "LDA": -13.0, "HSE06": -9.4}, "d33f_pm_per_V": {"r²SCAN+rVV10": 11.99, "r²SCAN": 14.74, "PBEsol": 16.26, "LDA": 12.95, "HSE06": 13.51}, "e31f_C_per_m2": {"r²SCAN+rVV10": -1.73, "r²SCAN": -1.85, "PBEsol": -1.95, "LDA": -1.84, "HSE06": -1.63}, "thickness_coupling_kt2_percent": {"r²SCAN+rVV10": 17.9, "r²SCAN": 22.1, "PBEsol": 22.3, "LDA": 19.1, "HSE06": 20.7}, "C33_GPa": {"r²SCAN+rVV10": 160, "r²SCAN": 146, "PBEsol": 137, "LDA": 162, "HSE06": 145}, "C11_GPa": {"r²SCAN+rVV10": 182, "r²SCAN": 182, "PBEsol": 174, "LDA": 189, "HSE06": 186}, "C12_GPa": {"r²SCAN+rVV10": 118, "r²SCAN": 113, "PBEsol": 107, "LDA": 119, "HSE06": 106}, "C13_GPa": {"r²SCAN+rVV10": 98, "r²SCAN": 92, "PBEsol": 88, "LDA": 100, "HSE06": 87}, "C44_GPa": {"r²SCAN+rVV10": 35, "r²SCAN": 36, "PBEsol": 34, "LDA": 36, "HSE06": 40}, "sound_speed_along_c_km_per_s": {"r²SCAN+rVV10": 5.81, "r²SCAN": 5.73, "PBEsol": 5.56, "LDA": 5.81, "HSE06": 5.71}, "gap_eV": {"r²SCAN+rVV10": 1.06, "r²SCAN": 1.08, "PBEsol": 0.56, "LDA": 0.64, "HSE06": 2.28}, "lattice_constants_A": {"r²SCAN+rVV10": [3.267, 5.159], "r²SCAN": [3.277, 5.189], "PBEsol": [3.269, 5.199], "LDA": [3.228, 5.129], "HSE06": [3.288, 5.219]}, "what_explains_them_in_r²SCAN+rVV10": {"c_over_a": 1.579, "mean_u": 0.3928, "least_and_most_buckling_of_a_column_A": [0.1, 0.61], "volume_per_cation_site_A3": 23.85, "density_g_per_cm3": 5.763, "by_element": {"Zn": {"coordination": 4.0, "bond_A": 1.968, "bader_charge_e": 1.29, "born_charge_11_33_e": [2.1, 2.12], "shift_against_O_pm_per_MV_per_cm": 0.38, "shift_against_O_pm_per_percent_of_strain": 1.53}, "In": {"coordination": 4.2, "bond_A": 2.081, "bader_charge_e": 1.86, "born_charge_11_33_e": [2.87, 3.24], "shift_against_O_pm_per_MV_per_cm": 1.05, "shift_against_O_pm_per_percent_of_strain": 3.27}, "O": {"coordination": 3.8, "bond_A": 1.975, "bader_charge_e": -1.28, "born_charge_11_33_e": [-2.07, -2.13]}}, "largest_shear_stress_that_the_held_shape_leaves_GPa": 0.3, "vacancies'_and_guest_anions'_sites": [{"what": "cation vacancy", "bonded_sites": ["O", "O", "O", "O"], "nearest_dopant_A": 3.2, "nearest_vacancy_A": 4.6}, {"what": "cation vacancy", "bonded_sites": ["O", "O", "O", "O"], "nearest_dopant_A": 3.2, "nearest_vacancy_A": 4.6}], "effective_polar_frequency_11_33_per_cm": [394, 313], "ions'_part_of_the_permittivity_33": {"linear": 7.44, "between fields of ±1 MV/cm": 7.45}, "with_the_ions_clamped": {"e33_C_per_m2": -0.58, "C33_GPa": 289}, "ions'_part_of_e33_C_per_m2": {"linear": 2.49, "between strains of ±0.5%": 2.51}}}}, "changes": {"from": "ZnO, stress-free", "the wurtzite phase's static permittivity along c": {"r²SCAN+rVV10": 2.4, "r²SCAN": 3.0, "PBEsol": 3.41, "LDA": 2.86, "HSE06": 2.41, "methods_agree_on_the_sign": "yes"}, "the wurtzite phase's e33, in C/m²": {"r²SCAN+rVV10": 0.58, "r²SCAN": 0.89, "PBEsol": 0.98, "LDA": 0.78, "HSE06": 0.8, "methods_agree_on_the_sign": "yes"}, "the wurtzite phase's d33 with its plane clamped, in pm/V": {"r²SCAN+rVV10": 6.04, "r²SCAN": 9.03, "PBEsol": 10.51, "LDA": 7.44, "HSE06": 8.21, "methods_agree_on_the_sign": "yes"}, "the wurtzite phase's thickness coupling kt², in %": {"r²SCAN+rVV10": 9.3, "r²SCAN": 14.3, "PBEsol": 15.4, "LDA": 11.6, "HSE06": 13.6, "methods_agree_on_the_sign": "yes"}, "the wurtzite phase's C33, in GPa": {"r²SCAN+rVV10": -63, "r²SCAN": -75, "PBEsol": -80, "LDA": -77, "HSE06": -74, "methods_agree_on_the_sign": "yes"}}, "r²SCAN+rVV10_structure_of_the_wurtzite_phase": {"cell_A": [[9.802, 0.0, 0.0], [0.0, 11.319, 0.0], [0.0, 0.0, 10.319]], "fractional_positions": {"Zn": "0.9991 0.0012 0.0011; 0.1664 0.2510 0.0013; 0.0002 0.1675 0.2538; 0.1600 0.4159 0.2434; 0.9950 0.0011 0.5051; 0.1655 0.2508 0.5063; 0.0018 0.1678 0.7532; 0.1669 0.4192 0.7580; 0.0004 0.5006 0.0028; 0.1631 0.7485 0.9977; 0.9957 0.6647 0.2531; 0.1578 0.9175 0.2457; 0.0014 0.4995 0.5016; 0.1587 0.7472 0.5037; 0.9974 0.6651 0.7512; 0.1633 0.9152 0.7569; 0.3321 0.0025 0.0081; 0.5016 0.2520 0.0091; 0.3336 0.1730 0.2467; 0.5075 0.2396 0.4938; 0.3306 0.1624 0.7581; 0.3394 0.4982 0.0257; 0.4954 0.7511 0.9745; 0.3226 0.6829 0.2415; 0.5027 0.9221 0.2405; 0.3271 0.6686 0.7524; 0.5040 0.9167 0.7539; 0.6682 0.0032 0.0006; 0.8347 0.2488 0.0043; 0.6664 0.1677 0.2499; 0.8290 0.4132 0.2505; 0.6731 0.9960 0.5008; 0.8370 0.2473 0.5020; 0.6724 0.1618 0.7537; 0.8431 0.4131 0.7556; 0.6670 0.4949 0.0005; 0.8336 0.7511 0.0002; 0.8343 0.9194 0.2519; 0.6851 0.4995 0.5029; 0.8284 0.7493 0.5029; 0.6695 0.6714 0.7542; 0.8351 0.9165 0.7523", "In": "0.3382 0.9895 0.4926; 0.4986 0.4162 0.7294; 0.3450 0.5081 0.4575; 0.6519 0.6646 0.2492", "O": "0.9965 0.0039 0.1920; 0.1639 0.2499 0.1929; 0.0042 0.1650 0.4460; 0.1634 0.4123 0.4396; 0.0013 0.0016 0.6958; 0.1695 0.2519 0.6975; 0.0012 0.1671 0.9435; 0.1715 0.4187 0.9493; 0.9951 0.5004 0.1934; 0.1514 0.7551 0.1878; 0.9956 0.6642 0.4445; 0.1555 0.9141 0.4408; 0.0033 0.4994 0.6934; 0.1618 0.7518 0.6948; 0.9969 0.6656 0.9419; 0.1670 0.9177 0.9465; 0.3262 0.0006 0.2014; 0.5010 0.2369 0.1925; 0.3318 0.1698 0.4438; 0.5132 0.4107 0.5027; 0.3316 0.9968 0.6950; 0.5001 0.2344 0.6933; 0.3326 0.1676 0.9465; 0.4961 0.4166 0.9359; 0.3241 0.5099 0.2170; 0.4892 0.7584 0.1748; 0.3220 0.6830 0.4314; 0.5145 0.9245 0.4283; 0.3209 0.5069 0.6788; 0.4975 0.7488 0.7423; 0.3252 0.6586 0.9486; 0.4986 0.9256 0.9474; 0.6723 0.0003 0.1902; 0.8356 0.2477 0.1948; 0.6748 0.1634 0.4434; 0.8419 0.4107 0.4429; 0.6688 0.9978 0.6927; 0.8351 0.2488 0.6938; 0.6685 0.1696 0.9428; 0.8370 0.4138 0.9445; 0.6731 0.4960 0.1869; 0.8325 0.7535 0.1932; 0.6752 0.6581 0.4451; 0.8377 0.9139 0.4432; 0.6825 0.5043 0.6998; 0.8349 0.7516 0.6943; 0.6698 0.6639 0.9510; 0.8340 0.9174 0.9430"}}, "notes_on_the_results": {"doubts": ["In PBEsol the wurtzite phase's gap is under 0.6 eV, where a functional's error in the gap can weigh heavily on the responses."]}, "run_times": ["one phase's search with PET-MAD, and its r²SCAN+rVV10 relaxations in our DFT code, 2 runs (94 atoms): 1,079 to 2,269 s each on 8 vCPUs (Intel Xeon).", "r²SCAN+rVV10 relaxations and responses to fields and strains, for 1 phase, in our DFT code (94 atoms): 8,773 s on 16 vCPUs (Intel Xeon).", "the phases relaxed again in r²SCAN, in our DFT code, with steps from PET-MAD (94 atoms): 57 s on 8 vCPUs (AMD EPYC).", "r²SCAN relaxations and responses to fields and strains, for 1 phase, in our DFT code (94 atoms): 7,366 s on 16 vCPUs (Intel Xeon).", "the phases relaxed again in PBEsol, in our DFT code, with steps from PET-MAD (94 atoms): 107 s on 8 vCPUs (Intel Xeon).", "PBEsol relaxations and responses to fields and strains, for 1 phase, in our DFT code (94 atoms): 2,712 s on 16 vCPUs (Intel Xeon).", "the phases relaxed again in LDA, in our DFT code, with steps from PET-MAD (94 atoms): 68 s on 8 vCPUs (Intel Xeon).", "LDA relaxations and responses to fields and strains, for 1 phase, in our DFT code (94 atoms): 2,970 s on 16 vCPUs (AMD EPYC).", "HSE06 relaxations and responses to fields and strains, for 1 phase, in our DFT code (94 atoms): 227 s on one H100."]}